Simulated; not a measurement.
{"formula": "SrSbAs", "space_group": "P2_1/m", "property": "Bader charges", "method": {"name": "r²SCAN+rVV10, with Bader's analysis of the density", "program": "our DFT code", "known_error": "In our tests on over 100 crystals, our DFT code's and VASP's mean charges of an element differed by 0.01 e in the median, and by about 0.3 e at most, in perchlorates, where our DFT code's match a calculation with all the electrons."}, "notes": ["A Bader charge is not an oxidation state: in a salt it's usually smaller, and in an alloy it also counts how the atoms share the space.", "Our own script averages the atoms' charges, and gives any maximum of the density on a bond between two like atoms of a non-metal or metalloid to those atoms.", "Electrons between the atoms, as in an electride, count as an atom's unless the density has a maximum there.", "The values leave out spin–orbit coupling."], "values": {"mean_charges_e": {"Sr": 1.45, "Sb": -0.06, "As": -1.38}, "mean_basin_volumes_Å3": {"Sr": 20.2, "Sb": 32.5, "As": 38.7}}, "structure": {"cell": {"a": 4.551, "b": 4.472, "c": 8.988, "beta": 92.85}, "sites": [["Sr", "2e", 0.2401, 0.25, 0.3316], ["Sb", "2e", 0.2887, 0.25, 0.9614], ["As", "2e", 0.2621, 0.25, 0.6758]], "relaxed_in": "r²SCAN+rVV10", "starting_structure": "a calculated one from the Alexandria database"}, "ground_state": {"method": "r²SCAN+rVV10", "program": "our DFT code", "energy_above_hull_meV_per_atom": 18, "magnetic_order": "none"}, "notes_on_the_results": {"notes": ["The remaining notes are on the crystal's structure and ground state.", "The crystal lies 18 meV per atom above another structure of this formula, one from Alexandria in space group P2_1/m too but with its atoms arranged differently."]}, "run_times": {"this_property": ["Our DFT code, r²SCAN+rVV10 single point with Bader charges (6 atoms, 216 k-points): 15 s on 4 vCPUs (AMD EPYC)."]}}